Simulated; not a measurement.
{"formula": "Ca3Ag(CO3)4", "space_group": "C2", "property": "orbital make-up of the electronic states", "method": {"name": "r²SCAN, with Löwdin's projections of the states", "program": "our DFT code", "known_error": "In our tests on 61 crystals, our DFT code and VASP agreed within 0.05 eV on a centre and 1 point on a share nine times in ten, but another choice of orbitals often changes a share by 10 to 60% of itself, and typically moves a centre by 0.1 eV, or by 0.3 for an early metal's d and 0.7 for a metal's p."}, "notes": ["Our DFT code projects the states on free atoms' orbitals, made orthogonal by Löwdin's method, and our own script averages over energy, so counts and shares are approximate.", "A shell's centre is the mean energy of the middle 80% of its filled states, over all its element's atoms, and its marks are the means around their 10% and 90% points. Its count includes its share of the bonds, so a formally empty shell has one too.", "What a shell has below the lowest energy that is counted, as in the 2s bands of N, O and F, is left out, so its count can be short.", "Energies are from the Fermi level, and states are counted down to −12 eV. A shell may have gaps between its marks, so its centre is a mean and needn't be a level. Weight in a distant band can pull a mark far out, and the centre too.", "Densities of states are of both spins, and are converged to about 5%, except beside narrow peaks and in dips. Those at the Fermi level are averaged over about 0.1 eV, so beside a steep edge they take in its tail.", "The rest of the states lies in shells that aren't named, such as most elements' outer s, or in no orbital, as between the atoms. Most metals' empty p shells aren't projected on, so their neighbours' counts and shares take in part of that weight.", "The empty d shell of Ca is projected on for the shares, and not for the counts.", "The d shell of Ca is wide enough to take in part of the neighbours' states, so its weight at the Fermi level can be too high.", "The remaining notes are on the crystal's structure and ground state.", "Without a U, r²SCAN can turn an insulating oxide or halide with moments into a metal.", "r²SCAN can give a metal moments that are too large, or that the real one lacks, and can choose the wrong order."], "caution": "The crystal's structure or ground state is in some doubt; see the notes after the results.", "structure": {"cell": {"a": 8.142, "b": 10.087, "c": 6.53, "beta": 109.71}, "sites": [["Ag", "2a", 0, 0, 0], ["Ca", "2a", 0, 0.4932, 0], ["Ca", "4c", 0.2382, 0.7807, 0.5257], ["C", "2b", 0, 0.0414, 0.5], ["C", "2b", 0, 0.5172, 0.5], ["C", "4c", 0.2407, 0.7509, 0.0216], ["O", "2b", 0, 0.6442, 0.5], ["O", "2b", 0, 0.9147, 0.5], ["O", "4c", 0.0593, 0.4534, 0.3699], ["O", "4c", 0.0704, 0.1049, 0.3809], ["O", "4c", 0.173, 0.8104, 0.1495], ["O", "4c", 0.1988, 0.3177, 0.1016], ["O", "4c", 0.2436, 0.6237, 0.0216]], "relaxed_in": "r²SCAN", "starting_structure": "a calculated one from the Alexandria database"}, "values": {"filled_shells": {"Ag 4d": {"electrons_per_atom": 9.7, "centre_eV": -1.98, "lower_mark_eV": -3.2, "upper_mark_eV": -0.9}, "C 2p": {"electrons_per_atom": 1.4, "centre_eV": -6.21, "lower_mark_eV": -6.7, "upper_mark_eV": -5.6}, "O 2p": {"electrons_per_atom": 4.8, "centre_eV": -3.41, "lower_mark_eV": -7.2, "upper_mark_eV": -0.9}}, "states_at_the_fermi_level_per_eV_per_atom": 0.15, "mean_states_per_eV_per_atom_in_ranges_from_the_fermi_level": {"−1.5 to 0 eV": 0.5, "−0.3 to 0 eV": 0.2, "0 to 0.3 eV": 0.15, "0 to 1.5 eV": 0.033}, "shares_at_the_fermi_level_percent": {"O 2p": 78, "Ag 4d": 19, "Ca 3d": 1, "the rest": 1}, "states_at_the_fermi_level_per_eV_per_atom_of_its_element": {"Ag 4d": 0.59, "Ca 3d": 0.011, "C 2p": 0.001, "O 2p": 0.2}}, "ground_state": {"method": "r²SCAN", "program": "our DFT code", "energy_above_hull_meV_per_atom": 43, "magnetic_order": "ferromagnetic"}, "notes_on_the_results": {"notes": ["Within 1.5 eV of the Fermi level the density of states, per eV and atom and averaged over about 0.1 eV, is highest (1.18) at the lower end of that range. Within 1.5 eV of the Fermi level it is lowest (0.000) at the upper end of that range.", "The remaining notes are on the crystal's structure and ground state.", "The crystal's relaxation began in space group R32 with 20 atoms in the primitive cell, and didn't keep that symmetry."]}, "run_times": {"this_property": ["Our DFT code, r²SCAN single point with density of states, 2 runs (20 atoms, 6×6×6 k-mesh, 11×11×11 k-mesh for the density of states, spin-polarised): 3.6 to 4.3 min each on 16 vCPUs (AMD EPYC).", "Of these, the runs added for the analysis of the shells (methods run: r²SCAN) used 58 vCPU-minutes.", "Of these, the runs added for the analysis of the Fermi level (methods run: r²SCAN) used 69 vCPU-minutes.", "A calculation may also rest on runs that weren't added for it."]}}